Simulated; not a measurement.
{"formula": "La3Rh2PdSn3", "space_group": "P-62m", "property": "optical response and colour of a metal", "method": {"name": "r²SCAN", "program": "dft", "known_error": "In our tests on 21 metals, its reflectance near 633 nm missed the measured one by 4 percentage points in the median, but by 19 to 28 in copper, TiN and AuAl₂, and in an earlier test by 38 in VN."}, "notes": ["The spectrum is that of independent particles, without local fields or spin–orbit coupling. The free electrons' damping isn't calculated, but taken as 0.1 eV. The transitions between bands are smeared by 0.1 eV, and their lifetimes, which would smooth peaks and dips, are left out.", "A reflectance is a flat surface's at normal incidence, and the colour is that of its mirror reflection in daylight. They and ε are means over polarisations. The film is free-standing and has that mean ε, and the sunlight is AM1.5G. The sphere is far smaller than the wavelength, and a value for a range is a mean over photon energy.", "r²SCAN misplaces the f levels of La, so the transitions from or to them are unreliable.", "The lowest plasmon is taken as the first energy at which ε₁ rises through zero with an ε₂ under 2, or under 5 if that zero is sharp. The strongest peak of energy loss can lie far higher. Over 8 eV ε₁ often grazes zero, so the plasmon can be many eV wide, and another zero could have counted. Its energy hasn't been tested against measurement."], "structure": {"cell": {"a": 7.576, "c": 4.218}, "sites": [["La", "3f", 0.4192, 0, 0], ["Rh", "2d", "1/3", "2/3", 0.5], ["Pd", "1a", 0, 0, 0], ["Sn", "3g", 0.751, 0, 0.5]], "relaxed_in": "r²SCAN", "starting_structure": "a calculated one from the Open Quantum Materials Database"}, "values": {"unscreened_plasma_energy_of_free_electrons_eV": 2.93, "least_unscreened_plasma_energy_over_polarisations_eV": 2.4, "polarisation_of_plasmon_and_onset": "along c", "lowest_plasmon_eV": 13.3, "interband_onset_eV": null, "reflectance_percent": {"450 nm": 49, "550 nm": 50, "633 nm": 54, "650 nm": 54}, "permittivity_at_633_nm": {"ε1": 3.2, "ε2": 22}, "interband_ε2": {"0.5 eV": 23, "0.75 eV": 13, "1 eV": 20, "1.25 eV": 28, "1.5 eV": 26, "2 eV": 22, "3 eV": 17, "5 eV": 9.2}, "colour_CIELAB": {"L*": 77, "a*": 2, "b*": 2, "C*": 3}, "sunlight_absorbed_by_an_opaque_piece_percent": 47, "daylight_through_a_10_nm_film_percent": 23, "width_of_hyperbolic_range_eV": 0.0, "absorption_of_a_small_sphere_in_water_um2_per_um3": {"400 to 700 nm": 13, "700 to 1350 nm": 3.8}, "mean_interband_ε2_from_800_to_2500_nm": 21}, "ground_state": {"method": "r²SCAN", "program": "dft", "energy_above_hull_meV_per_atom": 20, "magnetic_order": "none"}, "notes_on_the_results": {"notes": ["The free electrons' plasma energy is 2.93 eV (2.4 across c and 3.8 along c). The plasmon is given for light polarised along c, where the crystal conducts best. That polarisation's ε₁ first rises through zero at 0.70 eV, but with an ε₂ of 10 that is too damped to count as a plasmon. The lowest zero that is sharp, or has little loss, is the plasmon at 13.30 eV.", "Up to 8 eV, the mean ε₂ of the transitions between bands has a local peak of 30 at 1.6 eV. For light polarised along c, the ε₂ of the transitions between bands is already over 1 at 0.3 eV, the lowest energy that is looked at, so no onset is given. A clear window, in which it stays under 1 just above the plasmon, is looked for only where the plasmon lies under 5 eV.", "At 633 nm, depending on the polarisation, it reflects 55% across c and 52% along c, a contrast of 2 points by the unrounded values.", "The absorption of a small sphere of it in water has no strong, clear peak between 0.5 and 5 eV, but rises to 59 μm² per μm³ by 5 eV. The sphere's plasmon needs ε₁ near −3.5 and a small ε₂.", "From 3.61 eV to 4.19 eV, ε₁ is negative for one polarisation and positive for another, and that is the widest of several such stretches. But to count as hyperbolic it has to be larger in size than ε₂ in both, and no such range is 0.05 eV wide. Within that stretch it comes nearest at 4.08 eV, where ε is −1.6 + 13i across c and 1.4 + 12i along c."]}, "run_times": {"this_property": ["r²SCAN single point with independent-particle optics (9 atoms, 360 k-points, 175 bands, k·p interpolation between the k-points): 2.9 min on 4 vCPUs (AMD EPYC)."]}}